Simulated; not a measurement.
{"material": "amorphous SiO₂/largely crystalline HfO₂ with an oxide layer of 50% Ba and 50% La", "family": "dipole layers between amorphous silica and largely crystalline hafnia", "design": {"dopant": "Ba", "codopant": "La", "share": 50}, "added_cations_1e14_per_cm2": {"Ba": 3.63, "La": 3.63}, "method": "Learned potentials made this structure. NEP89 quenched the two films, and PET-MAD relaxed them, and then, with every mass set to 25 u, melted the middle of the stack at 5000 K, held it at 3200 K for 4.5 ps, cooled it to 1400 K in 9 ps and then to 100 K, and relaxed it. r²SCAN at 500 eV (PAW, Γ point, dipole correction) then relaxed it for up to 12 steps, towards 0.12 eV/Å. Atoms tagged 0 stayed where the potentials put them, and those tagged 2 moved as one body. The undoped stacks' and crystalline oxides' values were calculated beforehand in the DFT code, with the same PAW files. A threshold shift is the vacuum step of a blank, which is the same stack with a layer of HfO₂, less this stack's.", "check_against_measurements": "This method missed its check: for six elements, differences between mean shifts were 0.32 V off, where 0.25 was allowed and predicting no change gives 0.44. That supports a large change's direction, and not its size. The other quantities are unchecked. No measured shift was compared for Ba.", "limits": "There is no silicon channel, gate metal or fixed charge, and the layer was put at the interface by hand. The potentials have no explicit long-range electrostatics. PET-MAD's energies favour large dipoles more than r²SCAN's do, so it probably exaggerates differences between layers. The slab's free faces can set its gap. The melt's height is fixed by an assumed volume for each oxide, which the added thickness mostly repeats.", "note": "This is one small glass. Its step scatters from glass to glass by 0.6 to 1.2 V, depending on the layer, so only the mean of many is a prediction. A state's shares are as the DFT code divides it among the atoms, and another division would give other shares.", "zero_of_the_shifts": "The blank only adds HfO₂ to HfO₂, which should shift nothing, yet its vacuum step lies 0.26 ± 0.05 V from that of the stack with no layer, for an unknown cause. So the zero of these shifts is unsure by about that much, and those from the blank were mostly more negative than the measured ones.", "threshold_shift_of_all_cells_V": {"mean": -1.017, "standard_error": 0.071, "cells": 128, "mean_from_the_stack_with_no_layer": -0.752}, "r2SCAN": {"vacuum_step_hafnia_less_silica_eV": 0.211, "slab_gap_eV": 3.856, "highest_filled_state_shares": {"O": 0.95, "Si": 0.0, "Hf": 0.04, "Ba": 0.0, "La": 0.0}, "lowest_empty_state_shares": {"O": 0.62, "Si": 0.14, "Hf": 0.0, "Ba": 0.13, "La": 0.11}, "threshold_shift_V": -2.106, "largest_force_left_eV_per_angstrom": 0.146, "dopants": {"Ba": {"effective_coordination_number": 5.56, "oxygen_bond_angstrom": 2.736, "share_of_its_oxygens_on_Si": 0.79, "share_of_its_oxygens_on_Hf": 0.21}, "La": {"effective_coordination_number": 4.95, "oxygen_bond_angstrom": 2.405, "share_of_its_oxygens_on_Si": 0.57, "share_of_its_oxygens_on_Hf": 0.48}}, "Si_O_Si_bridges": 40, "oxygens_on_one_Si": 16, "O_O_bonds": 0}, "structure_from_the_learned_potentials": {"cell_angstrom": [10.5, 10.5, 30.0], "elements": "O O O O Si Si O Si Si Si Si O O Si O O O O Si O O O Si O O O Si Si O Si Si Si Si O O O O Si O O O Si O Si O O O O Si O O O O O O Si Si O Si O O O O O Si O O O O Si O O Hf O O O O O O O O O O O O O O Hf O Hf O Hf O O Hf O O O O O Hf Hf O Hf O O O O O Hf O Hf Hf Hf O Hf O Hf O Hf O O O O O O Hf Hf Hf O Hf O O O Hf Hf Hf O O O O Hf Hf O O Ba La Ba O O O Ba O O O La O Ba O O La La", "tags": "111001101011111101001001001001000101011101111011100000110100111010100101112111121122211222112212121121212222222112221212121211122212112121121112111111111111111111", "positions_angstrom": [[1.819, 2.872, 10.166], [1.863, 3.238, 15.184], [2.007, 9.866, 17.195], [1.158, 9.436, 7.472], [10.282, 9.322, 8.278], [0.746, 9.632, 13.96], [4.308, 6.728, 14.083], [3.871, 9.848, 6.786], [2.02, 2.009, 14.137], [7.702, 5.45, 6.737], [3.759, 0.169, 9.727], [4.383, 4.352, 12.764], [0.334, 4.263, 11.319], [1.17, 4.594, 15.903], [6.904, 6.053, 10.973], [8.355, 4.342, 14.584], [6.388, 6.367, 6.538], [4.45, 6.68, 11.369], [8.786, 3.986, 9.13], [4.925, 8.612, 6.616], [10.294, 4.587, 8.952], [4.45, 1.598, 9.107], [5.206, 7.167, 7.299], [10.367, 1.39, 10.856], [5.641, 7.363, 8.864], [8.546, 9.056, 5.698], [4.84, 2.936, 13.479], [4.771, 2.083, 7.594], [7.656, 3.997, 6.003], [1.129, 4.32, 9.779], [1.164, 9.407, 5.86], [3.706, 4.853, 8.194], [9.131, 0.048, 6.101], [4.853, 4.952, 9.377], [3.899, 6.18, 7.258], [9.361, 1.902, 15.332], [9.299, 10.493, 7.73], [8.843, 3.376, 15.82], [10.109, 6.759, 12.833], [6.004, 2.136, 12.717], [9.624, 7.906, 7.817], [0.712, 10.464, 10.888], [3.512, 1.912, 13.519], [0.756, 2.657, 11.4], [4.84, 10.161, 10.77], [0.422, 7.996, 5.452], [2.278, 0.206, 10.509], [2.259, 6.033, 12.572], [5.542, 6.269, 10.153], [3.931, 3.467, 7.362], [6.352, 2.299, 7.462], [4.395, 0.877, 6.551], [0.125, 0.099, 5.394], [2.744, 9.601, 5.601], [0.488, 9.928, 12.376], [3.275, 0.428, 17.292], [9.46, 7.758, 6.182], [0.895, 5.769, 14.811], [7.792, 2.586, 6.808], [8.871, 6.288, 5.961], [8.292, 3.538, 10.56], [1.032, 2.364, 12.917], [9.998, 9.441, 14.91], [8.246, 1.367, 5.819], [3.902, 5.92, 12.76], [8.867, 2.793, 8.019], [4.39, 10.441, 16.252], [2.251, 5.004, 8.893], [7.91, 5.144, 8.343], [1.076, 6.694, 13.487], [3.472, 9.816, 8.374], [10.476, 9.456, 9.863], [1.971, 2.596, 19.313], [0.472, 9.411, 20.676], [1.508, 9.464, 24.603], [5.958, 8.054, 18.734], [3.324, 7.625, 18.851], [1.624, 0.451, 14.541], [5.745, 6.023, 20.466], [6.75, 5.966, 24.606], [3.202, 9.362, 20.945], [6.282, 6.064, 17.077], [1.822, 7.714, 22.786], [9.565, 9.469, 24.553], [9.562, 5.973, 24.561], [8.144, 9.667, 17.168], [0.813, 4.205, 19.002], [5.603, 0.716, 24.174], [4.352, 4.224, 22.593], [8.194, 5.97, 23.084], [5.817, 9.493, 20.752], [4.647, 7.803, 20.43], [4.352, 0.716, 22.588], [7.078, 4.218, 22.79], [7.123, 5.987, 18.969], [7.077, 0.718, 22.79], [3.212, 5.989, 20.912], [4.308, 5.976, 24.551], [8.466, 6.013, 20.976], [0.776, 7.648, 18.853], [5.606, 4.218, 24.178], [4.839, 0.692, 20.484], [7.076, 7.718, 22.792], [4.71, 4.203, 20.517], [1.826, 0.716, 22.786], [9.605, 0.718, 22.6], [9.564, 2.468, 24.555], [6.751, 9.468, 24.606], [1.823, 4.22, 22.78], [2.94, 9.466, 23.07], [4.309, 9.469, 24.543], [9.992, 0.765, 20.545], [1.96, 9.299, 19.28], [0.36, 0.716, 24.181], [9.604, 4.22, 22.601], [5.602, 7.717, 24.178], [0.516, 2.523, 20.808], [0.36, 4.217, 24.182], [8.496, 7.542, 18.853], [0.358, 7.715, 24.184], [1.017, 0.765, 19.063], [1.507, 5.963, 24.604], [8.491, 9.494, 20.791], [1.507, 2.47, 24.597], [5.945, 4.07, 18.812], [5.835, 2.471, 20.688], [7.387, 2.548, 19.129], [2.943, 5.968, 23.073], [8.192, 9.468, 23.082], [4.31, 2.469, 24.542], [9.836, 4.288, 20.513], [6.751, 2.468, 24.602], [3.366, 4.246, 19.035], [3.278, 2.376, 20.851], [8.195, 2.468, 23.08], [9.806, 7.653, 20.437], [2.942, 2.469, 23.068], [8.868, 0.984, 18.897], [8.48, 2.513, 20.916], [9.605, 7.715, 22.6], [0.518, 5.989, 20.711], [1.963, 5.947, 19.224], [7.37, 9.526, 19.049], [4.352, 7.716, 22.59], [5.21, 3.136, 15.029], [6.746, 0.81, 15.461], [4.597, 4.198, 16.896], [6.961, 1.309, 10.637], [6.271, 0.784, 18.842], [7.715, 2.943, 16.958], [3.692, 0.116, 18.871], [4.346, 9.194, 13.125], [2.909, 2.022, 17.421], [6.229, 8.721, 15.022], [2.236, 5.232, 16.947], [4.846, 7.939, 16.487], [10.207, 4.134, 16.456], [8.459, 7.458, 15.791], [1.643, 8.239, 13.907], [8.477, 4.395, 19.022], [8.496, 5.136, 12.371], [10.15, 0.382, 16.876]]}, "structure_after_r2SCAN": {"cell_angstrom": [10.5, 10.5, 30.0], "elements": "O O O O Si Si O Si Si Si Si O O Si O O O O Si O O O Si O O O Si Si O Si Si Si Si O O O O Si O O O Si O Si O O O O Si O O O O O O Si Si O Si O O O O O Si O O O O Si O O Hf O O O O O O O O O O O O O O Hf O Hf O Hf O O Hf O O O O O Hf Hf O Hf O O O O O Hf O Hf Hf Hf O Hf O Hf O Hf O O O O O O Hf Hf Hf O Hf O O O Hf Hf Hf O O O O Hf Hf O O Ba La Ba O O O Ba O O O La O Ba O O La La", "tags": "111001101011111101001001001001000101011101111011100000110100111010100101112111121122211222112212121121212222222112221212121211122212112121121112111111111111111111", "positions_angstrom": [[1.634, 2.686, 9.722], [2.356, 3.167, 14.786], [2.573, 9.606, 16.832], [1.158, 9.436, 7.472], [10.282, 9.322, 8.278], [1.238, 9.434, 13.812], [4.702, 6.356, 14.116], [3.871, 9.848, 6.786], [2.524, 1.849, 13.851], [7.702, 5.45, 6.737], [3.812, 0.153, 9.722], [4.862, 4.132, 12.589], [0.526, 4.095, 11.244], [1.694, 4.439, 15.653], [7.101, 5.998, 10.807], [8.858, 4.17, 14.395], [6.388, 6.367, 6.538], [4.71, 6.592, 11.41], [8.786, 3.986, 9.13], [4.925, 8.612, 6.616], [10.249, 4.688, 8.947], [4.45, 1.598, 9.107], [5.206, 7.167, 7.299], [10.404, 1.242, 10.924], [5.641, 7.363, 8.864], [8.546, 9.056, 5.698], [5.354, 2.702, 13.273], [4.771, 2.083, 7.594], [7.656, 3.997, 6.003], [1.099, 4.232, 9.644], [1.164, 9.407, 5.86], [3.706, 4.853, 8.194], [9.131, 0.048, 6.101], [4.89, 4.943, 9.338], [3.899, 6.18, 7.258], [10.011, 1.729, 14.873], [9.299, 10.493, 7.73], [9.451, 3.123, 15.508], [10.521, 6.594, 12.69], [6.48, 1.896, 12.474], [9.624, 7.906, 7.817], [0.797, 10.348, 10.883], [4.047, 1.684, 13.353], [0.925, 2.484, 11.198], [4.944, 10.117, 10.684], [0.422, 7.996, 5.452], [2.333, 0.178, 10.474], [2.634, 5.68, 12.547], [5.681, 6.215, 10.107], [3.931, 3.467, 7.362], [6.352, 2.299, 7.462], [4.395, 0.877, 6.551], [0.125, 0.099, 5.394], [2.744, 9.601, 5.601], [0.683, 9.7, 12.318], [3.814, 0.196, 16.886], [9.46, 7.758, 6.182], [1.272, 5.747, 14.76], [7.792, 2.586, 6.808], [8.871, 6.288, 5.961], [8.375, 3.467, 10.549], [1.689, 2.152, 12.516], [10.597, 9.176, 14.862], [8.246, 1.367, 5.819], [4.273, 5.662, 12.737], [8.867, 2.793, 8.019], [4.916, 10.211, 15.822], [2.251, 5.004, 8.893], [7.91, 5.144, 8.343], [1.484, 6.516, 13.343], [3.472, 9.816, 8.374], [10.499, 9.392, 9.853], [2.611, 2.331, 18.957], [1.138, 9.148, 20.322], [2.176, 9.208, 24.247], [6.6, 7.795, 18.427], [3.968, 7.366, 18.496], [2.11, 0.292, 14.267], [6.385, 5.759, 20.138], [7.419, 5.71, 24.25], [3.867, 9.131, 20.559], [6.944, 5.826, 16.766], [2.491, 7.458, 22.431], [10.234, 9.213, 24.198], [10.23, 5.717, 24.205], [8.682, 9.455, 16.853], [1.446, 3.931, 18.658], [6.271, 0.46, 23.819], [5.021, 3.967, 22.237], [8.863, 5.713, 22.728], [6.462, 9.257, 20.407], [5.292, 7.549, 20.09], [5.021, 0.46, 22.232], [7.747, 3.962, 22.434], [7.78, 5.716, 18.681], [7.746, 0.461, 22.434], [3.866, 5.728, 20.55], [4.977, 5.72, 24.196], [9.112, 5.76, 20.606], [1.411, 7.384, 18.5], [6.275, 3.962, 23.822], [5.456, 0.441, 20.113], [7.745, 7.462, 22.437], [5.349, 3.939, 20.163], [2.494, 0.46, 22.43], [10.273, 0.462, 22.244], [10.233, 2.211, 24.199], [7.42, 9.212, 24.25], [2.492, 3.964, 22.425], [3.609, 9.209, 22.714], [4.978, 9.213, 24.187], [10.657, 0.5, 20.22], [2.594, 9.04, 18.905], [1.028, 0.46, 23.825], [10.272, 3.964, 22.245], [6.271, 7.461, 23.823], [1.185, 2.263, 20.468], [1.029, 3.96, 23.826], [9.14, 7.295, 18.501], [1.026, 7.459, 23.829], [1.622, 0.512, 18.716], [2.175, 5.706, 24.248], [9.154, 9.21, 20.476], [2.176, 2.214, 24.242], [6.584, 3.818, 18.456], [6.486, 2.216, 20.354], [8.009, 2.28, 18.818], [3.612, 5.711, 22.717], [8.861, 9.212, 22.726], [4.978, 2.212, 24.186], [10.49, 4.017, 20.163], [7.42, 2.211, 24.246], [4.0, 3.973, 18.676], [3.934, 2.111, 20.482], [8.863, 2.211, 22.725], [10.459, 7.398, 20.088], [3.61, 2.213, 22.712], [9.457, 0.669, 18.626], [9.145, 2.262, 20.569], [10.274, 7.458, 22.244], [1.164, 5.727, 20.363], [2.594, 5.688, 18.885], [7.998, 9.289, 18.758], [5.02, 7.46, 22.234], [5.824, 2.903, 14.793], [7.329, 0.543, 15.149], [5.206, 4.109, 16.549], [7.176, 1.112, 10.337], [6.871, 0.534, 18.498], [8.419, 2.548, 16.665], [4.288, -0.078, 18.462], [4.793, 9.041, 13.038], [3.38, 1.77, 16.978], [6.811, 8.44, 14.638], [2.811, 5.025, 16.665], [5.506, 7.724, 16.217], [10.768, 3.886, 16.205], [9.163, 7.18, 15.672], [2.145, 8.061, 13.613], [9.112, 4.121, 18.684], [8.732, 5.115, 12.305], [10.687, 0.276, 16.604]]}, "run_times": ["melt and quench of 2 cells with the learned potential PET-MAD, 64 runs (162 atoms): 1,986 to 5,332 s each on 4 vCPUs (AMD EPYC, Intel Xeon).", "r²SCAN relaxation, 128 runs (162 atoms): 138 to 1,000 s each on 16 vCPUs (AMD EPYC, Intel Xeon).", "HSE06 single point, 4 runs (162 atoms): 457 to 751 s each on 16 vCPUs (AMD EPYC)."]}